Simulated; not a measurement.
{"formula": "Ga3AsSe3", "space_group": "Cm", "property": "Seebeck coefficient against doping and temperature", "of": {"carriers": "electrons"}, "method": {"name": "Boltzmann equation at a constant relaxation time, on HSE06's bands with spin–orbit coupling, as our own script fitted them to its levels and r²SCAN's", "program": "The DFT code and BoltzTraP2 26.3.1", "known_error": "In our tests on 16 doped crystals with gaps under 1 eV in r²SCAN, it missed 66 measured coefficients by 20 μV/K in the median, and nine in ten by under 70."}, "notes": ["BoltzTraP2 interpolated the bands from 381 k-points that symmetry leaves distinct, and misses further points near the edges by about 1 meV.", "Each mass is that of one parabolic band with as many electrons and the same conductivity or Seebeck coefficient.", "The values without an axis are for grains of all orientations side by side. In so low a symmetry the axes are the conductivity's principal ones, which are found anew at each doping and temperature.", "While one sign of carrier conducts, the coefficient depends on how the relaxation time changes with energy, and not on its length. The second set of values has scattering in proportion to the density of states, which in doped crystals missed measurements by more, nearly always falling short, and sometimes had the wrong sign.", "Doping only moves the Fermi level in the static crystal's bands, which is crude at 10²¹ per cm³. Phonon drag and polarons are left out, and whether the crystal can be so doped or so heated isn't calculated."], "caution": "Some of these results are doubtful; see the notes after them.", "structure": {"cell": {"a": 12.975, "b": 3.88, "c": 6.787, "beta": 99.2}, "sites": [["Ga", "2a", 0, 0, 0], ["Ga", "2a", 0.2313, 0, 0.7664], ["Ga", "2a", 0.4937, 0, 0.5056], ["As", "2a", 0.4231, 0, 0.8157], ["Se", "2a", 0.1821, 0, 0.0816], ["Se", "2a", 0.6821, 0, 0.5427], ["Se", "2a", 0.9213, 0, 0.3095]], "relaxed_in": "r²SCAN+rVV10", "starting_structure": "a calculated one, made by putting other elements into a structure from the Materials Project or the Crystallography Open Database and relaxing it with the learned potential PET-OMat"}, "values": {"net_doping_per_cm3": [1e+18, 1e+19, 1e+20, 1e+21], "seebeck_coefficient_microvolt_per_K": {"300 K": [-244, -91, -48, null], "600 K": [-346, -173, -101, null], "900 K": [-436, -255, -151, null]}, "seebeck_coefficient_with_scattering_by_density_of_states_microvolt_per_K": {"300 K": [-193, -51, 14, null], "600 K": [-276, -99, 14, null], "900 K": [-333, -146, -9, null]}, "seebeck_coefficient_by_axis_microvolt_per_K": {"best conducting": {"300 K": [-244, -93, -54, null], "600 K": [-351, -180, -107, null], "900 K": [-446, -266, -157, null]}, "second": {"300 K": [-245, -92, -46, null], "600 K": [-347, -173, -99, null], "900 K": [-435, -254, -150, null]}, "third": {"300 K": [-240, -84, -38, null], "600 K": [-334, -158, -87, null], "900 K": [-415, -234, -136, null]}}, "conductivity_over_relaxation_time_1e18_per_ohm_m_s": {"300 K": [0.2, 1.8, 12, null], "600 K": [0.18, 1.6, 12, null], "900 K": [0.15, 1.4, 11, null]}, "conductivity_over_relaxation_time_by_axis_1e18_per_ohm_m_s": {"best conducting": {"300 K": [0.23, 2.1, 17, null], "600 K": [0.21, 2.0, 16, null], "900 K": [0.19, 1.9, 15, null]}, "second": {"300 K": [0.23, 2.1, 14, null], "600 K": [0.21, 1.9, 14, null], "900 K": [0.18, 1.7, 13, null]}, "third": {"300 K": [0.13, 1.1, 5.8, null], "600 K": [0.11, 0.97, 5.6, null], "900 K": [0.087, 0.8, 5.2, null]}}, "undoped_seebeck_coefficient_microvolt_per_K": {"900 K": -479}, "undoped_seebeck_coefficient_with_scattering_by_density_of_states_microvolt_per_K": {"900 K": -696}, "undoped_seebeck_coefficient_by_axis_microvolt_per_K": {"best conducting": {"900 K": -234}, "second": {"900 K": -745}, "third": {"900 K": -686}}, "undoped_conductivity_over_relaxation_time_1e18_per_ohm_m_s": {"900 K": 0.0024}, "undoped_conductivity_over_relaxation_time_by_axis_1e18_per_ohm_m_s": {"best conducting": {"900 K": 0.0036}, "second": {"900 K": 0.0024}, "third": {"900 K": 0.0012}}, "undoped_carriers_of_each_sign_per_cm3": {"900 K": 1.3e+16}, "fermi_level_above_the_conduction_band_bottom_eV": {"300 K": [0.0, 0.11, 0.35, null], "600 K": [-0.07, 0.08, 0.33, null], "900 K": [-0.17, 0.02, 0.28, null]}, "conductivity_mass_in_electron_masses": {"300 K": [0.14, 0.16, 0.23, null], "600 K": [0.16, 0.17, 0.24, null], "900 K": [0.18, 0.19, 0.25, null]}, "seebeck_mass_in_electron_masses": {"300 K": [0.14, 0.15, 0.35, null], "600 K": [0.16, 0.17, 0.39, null], "900 K": [0.21, 0.24, 0.44, null]}, "highest_power_factor_over_relaxation_time_1e10_W_per_m_K2_s": {"300 K": 6.2, "600 K": 22, "900 K": 44}, "doping_at_that_power_factor_per_cm3": {"300 K": 3e+20, "600 K": 4e+20, "900 K": 4e+20}, "seebeck_coefficient_at_that_power_factor_microvolt_per_K": {"300 K": -44, "600 K": -80, "900 K": -108}, "with_a_coefficient_of_at_least_100_microvolt_per_K": {"highest_power_factor_over_relaxation_time_1e10_W_per_m_K2_s": {"300 K": 1.5, "600 K": 13}, "doping_at_that_power_factor_per_cm3": {"300 K": 5e+18, "600 K": 1e+20}, "seebeck_coefficient_at_that_power_factor_microvolt_per_K": {"300 K": -127, "600 K": -100}}, "gap_of_these_bands_eV": 1.31}, "ground_state": {"method": "r²SCAN+rVV10", "program": "dft", "energy_above_hull_meV_per_atom": 10, "magnetic_order": "none"}, "notes_on_the_results": {"notes": ["The bands are r²SCAN's, corrected by a fit to HSE06's own levels at 42 k-points. Near the edges the fit misses a point that is left out of it by about 3 meV, on average.", "The bands have a gap of 1.31 eV, against a gap of 0.82 eV in r²SCAN with spin–orbit coupling.", "Within 0.3 eV of their bottom, the conduction bands have minima at Γ (one valley) and at the zone-boundary point k = (1, 0, 0) (one valley, 0.26 eV higher). Here k is in the reciprocal axes of the conventional cell. Valleys with a barrier of under 15 meV between them count as one.", "The undoped values hang on the gap, and the coefficient above all on the assumption that electrons and holes have the same relaxation time. At 900 K they hold only for a perfect crystal, since a real one's defects can outnumber so few carriers. At 300 and 600 K the gap is too wide for the sums to give them.", "A null Seebeck coefficient at one doping is where the Fermi level would lie over 0.5 eV beyond the gap, which wasn't calculated.", "The highest power factor is sought among the dopings of 10¹⁷ to 10²¹ per cm³ that give the coefficient the carriers' own sign, and leave the Fermi level within 0.5 eV of the gap. At 300, 600 and 900 K it is still rising at one of those limits. At 300 and 600 K its coefficient is under 100 μV/K in size, so the carriers' own conduction of heat would leave a poor thermoelectric.", "The remaining notes are on the crystal's structure and ground state.", "At its size, the gap in r²SCAN+rVV10 is typically 20 to 40% too narrow, by our tests, and can be under half the real one."]}, "run_times": {"this_property": ["r²SCAN single point, 2 runs (7 atoms): 8 s (60 k-points) and 22 s (240 k-points) on 4 vCPUs (AMD EPYC).", "r²SCAN single point with band energies (7 atoms, 128 k-points, bands at 226 k-points): 17 s on 16 vCPUs (AMD EPYC).", "r²SCAN single point with band energies, 2 runs (7 atoms, 128 k-points): 19 s (bands at 21 k-points) and 20 s (bands at 10 k-points) on 4 vCPUs (AMD EPYC).", "r²SCAN+SOC single point with band energies, 7 runs (7 atoms, 120 k-points): from 10 s (bands at 8 k-points) to 30 s (bands at 100 k-points) on 16 vCPUs (AMD EPYC), summing to 2.5 min.", "Gaussian-process model of a hybrid's correction to the bands, 3 runs: 1 to 2 s each on 4 vCPUs (Intel Xeon), summing to 5 s.", "HSE06+SOC single point with band energies, 2 runs (7 atoms, 30 k-points, light settings): 88 s (bands at 12 k-points) and 1.9 min (bands at 18 k-points) on 16 vCPUs (AMD EPYC).", "BoltzTraP2, band interpolation and Boltzmann transport (7 atoms, 12 bands, 381 irreducible k-points): 26 s on 4 vCPUs (Intel Xeon).", "BoltzTraP2, band interpolation and search for valleys (7 atoms, 12 bands, 381 irreducible k-points): 18 s on 4 vCPUs (Intel Xeon).", "Together these used 1.8 vCPU-hours."]}}